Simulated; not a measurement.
{"formula": "Y6MnS8", "space_group": "Fm-3m", "property": "Bader charges", "method": {"name": "r²SCAN, with Bader's analysis of the density", "program": "our DFT code", "known_error": "In our tests on over 100 crystals, our DFT code's and VASP's mean charges of an element differed by 0.01 e in the median, and by about 0.3 e at most, in perchlorates, where our DFT code's match a calculation with all the electrons."}, "notes": ["Sites are numbered by element in the order of the structure's list, and are given only where an element's atoms differ by 0.05 e or more.", "A Bader charge is not an oxidation state: in a salt it's usually smaller, and in an alloy it also counts how the atoms share the space.", "Our own script averages the atoms' charges, and gives any maximum of the density on a bond between two like atoms of a non-metal or metalloid to those atoms.", "Electrons between the atoms, as in an electride, count as an atom's unless the density has a maximum there.", "The remaining notes are on the crystal's structure and ground state.", "Without a U, r²SCAN can turn an insulating sulfide or selenide with moments into a metal, as r²SCAN did GaV₄S₈ in our tests, though most such metals had no gap in HSE06 either.", "r²SCAN can give a metal moments that are too large, or that the real one lacks, and can choose the wrong order."], "caution": "The crystal's structure or ground state is in some doubt; see the notes after the results.", "structure": {"cell": {"a": 10.982}, "sites": [["Y", "24d", 0, 0.25, 0.25], ["Mn", "4a", 0, 0, 0], ["S", "8c", 0.25, 0.25, 0.25], ["S", "24e", 0.2414, 0, 0]], "relaxed_in": "r²SCAN", "starting_structure": "a calculated one from the Alexandria database"}, "values": {"mean_charges_e": {"Y": 1.84, "Mn": 1.25, "S": -1.53}, "charges_of_unlike_sites_e": {"S1": -1.71, "S2": -1.48}, "mean_basin_volumes_Å3": {"Y": 15.0, "Mn": 11.9, "S": 28.6}}, "ground_state": {"method": "r²SCAN", "program": "our DFT code", "energy_above_hull_meV_per_atom": 44, "magnetic_order": "antiferromagnetic", "kind_of_order_is_decided_in_this_method": false}, "notes_on_the_results": {"notes": ["The remaining notes are on the crystal's structure and ground state.", "The magnetic order is undecided, since the lowest states are too close to rank with confidence."]}, "run_times": {"this_property": ["Our DFT code, r²SCAN single point with Bader charges (30 atoms, 216 k-points, spin-polarised): 75 s on 16 vCPUs (AMD EPYC)."]}}